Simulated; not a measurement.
{"formula": "LaMgZn11", "space_group": "C2/m", "property": "relaxed structure and formation energy", "method": {"name": "r²SCAN", "program": "dft", "known_error": "On alloys and other crystals with few anions or none in our tests, it missed measured formation enthalpies by 0.05 eV per atom and volumes by 1.5% on average. Its competing phases and elements may have used any of our builds. Put on one zero, their energies agreed within 0.13 meV per atom in nine of ten, but about one magnetic run in fifty ended in another state."}, "notes": ["A learned potential took the relaxation's first steps, and DFT finished it. No distortion of lower symmetry was looked for, except any that an order of spins or orbitals brings, so the crystal may be unstable against one.", "The hull is built from a list of measured and predicted phases of these elements, in the same method. Most of those were relaxed by a learned potential and then loosely by DFT, which in a few left the potential's cell as it was.", "The states at the Fermi level are averaged over about 0.1 eV.", "A label such as Zn1 counts that element's sites, in the structure's order.", "The formation energy is relative to double hcp La, hcp Mg and hcp Zn.", "Our list of phases has no other structure of this formula, so none was compared."], "structure": {"cell": {"a": 5.274, "b": 12.651, "c": 6.858, "beta": 112.23}, "sites": [["La", "2a", 0, 0, 0], ["Mg", "2c", 0, 0, 0.5], ["Zn", "2d", 0, 0.5, 0.5], ["Zn", "4e", 0.25, 0.25, 0], ["Zn", "8j", 0.1044, 0.3851, 0.2217], ["Zn", "8j", 0.1847, 0.1804, 0.3541]], "relaxed_in": "r²SCAN", "before_relaxation": {"source": "a calculated one from the Alexandria database", "space_group": "C2/m", "cell": {"a": 5.414, "b": 12.732, "c": 6.933, "beta": 112.75}, "sites": [["La", "2a", 0, 0, 0], ["Mg", "2c", 0, 0, 0.5], ["Zn", "2d", 0, 0.5, 0.5], ["Zn", "4e", 0.25, 0.25, 0], ["Zn", "8j", 0.1037, 0.3879, 0.2173], ["Zn", "8j", 0.1856, 0.1797, 0.3531]]}}, "values": {"formation_energy_eV_per_atom": -0.192, "energy_above_hull_meV_per_atom": 69, "cohesive_energy_eV_per_atom": 1.87, "band_gap_eV": 0.0, "states_at_fermi_level_per_eV_per_atom": 0.21, "unenhanced_sommerfeld_coefficient_mJ_per_K2_per_mol_of_atoms": 0.49, "density_g_per_cm3": 6.92, "volume_Å3_per_atom": 16.29, "magnetic_order": "none", "dimensions_of_bonding": 3, "is_polar": false, "nearest_neighbours_Å": {"Zn–Zn": 2.56, "Mg–Zn": 2.64, "La–Zn": 3.2}, "neighbours": {"La": "18 Zn at 3.20 to 3.45 Å and 2 Mg at 3.43 Å", "Mg": "10 Zn (2 at 2.64, 4 at 2.66 and 4 at 2.81 Å) and 2 La at 3.43 Å [icosahedron]", "Zn1": "8 Zn (4 at 2.62 and 4 at 2.78 Å), 2 Mg at 2.64 Å and 2 La at 3.45 Å [icosahedron]", "Zn2": "10 Zn at 2.57 to 2.78 Å and 2 La at 3.43 Å [icosahedron]", "Zn3": "9 Zn at 2.57 to 2.96 Å, 1 Mg at 2.66 Å and 2 La at 3.30 and 3.34 Å [distorted icosahedron]", "Zn4": "11 Zn at 2.56 to 3.17 Å, 1 Mg at 2.81 Å and 1 La at 3.20 Å"}, "lowest_mixture_of_other_formulas": [{"formula": "La2Zn17", "space_group": "R-3m", "share_of_atoms": 0.585, "formation_energy_eV_per_atom": -0.298, "structure_is_from": "the Materials Project"}, {"formula": "MgZn2", "space_group": "P6_3/mmc", "share_of_atoms": 0.231, "formation_energy_eV_per_atom": -0.165, "structure_is_from": "the Materials Project"}, {"formula": "LaZn11", "space_group": "I4_1/amd", "share_of_atoms": 0.185, "formation_energy_eV_per_atom": -0.268, "structure_is_from": "the Materials Project"}], "energy_above_that_mixture_meV_per_atom": 69}, "notes_on_the_results": {"notes": ["No lower state came from starting with parallel spins."]}, "run_times": {"relaxation_and_ground_state": ["The learned potential PET-MAD, first guess at the structure, which DFT may not use (13 atoms): 12 s on 4 vCPUs (Intel Xeon).", "r²SCAN single point, 2 runs (13 atoms): 11 s (192 k-points, light settings) and 16 s (48 k-points, spin-polarised) on 4 vCPUs.", "r²SCAN single point, 3 runs (13 atoms): from 11 s (192 k-points, spin-polarised, light settings) to 14 s (450 k-points) on 16 vCPUs (AMD EPYC), summing to 37 s.", "r²SCAN relaxation (13 atoms, 240 k-points, 6 steps): 15 s on 16 vCPUs (AMD EPYC).", "r²SCAN single point with band energies (13 atoms, 240 k-points, bands at 338 k-points): 19 s on 16 vCPUs (AMD EPYC).", "Together these used 22 vCPU-minutes."]}}